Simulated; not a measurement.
{"formula": "Zn3Fe8GaO16", "space_group": "Pm", "property": "Bader charges", "method": {"name": "r²SCAN+U (U = 2.5 eV on Fe), with Bader's analysis of the density", "program": "our DFT code", "known_error": "In our tests on over 100 crystals, our DFT code's and VASP's mean charges of an element differed by 0.01 e in the median, and by about 0.3 e at most, in perchlorates, where our DFT code's match a calculation with all the electrons."}, "notes": ["Sites are numbered by element in the order of the structure's list, and are given only where an element's atoms differ by 0.05 e or more.", "A Bader charge is not an oxidation state: in a salt it's usually smaller, and in an alloy it also counts how the atoms share the space.", "Our own script averages the atoms' charges, and gives any maximum of the density on a bond between two like atoms of a non-metal or metalloid to those atoms.", "The remaining notes are on the crystal's structure and ground state.", "In our tests on oxides, the gap in r²SCAN with a U missed measured ones by 0.5 eV on average, and was about as often too wide as too narrow.", "r²SCAN+U can choose the wrong magnetic order, or give one to a crystal that really has none.", "With a U, an order of the d orbitals can distort a crystal far more than it really does."], "values": {"mean_charges_e": {"Zn": 1.35, "Fe": 1.86, "Ga": 1.93, "O": -1.3}, "charges_of_unlike_sites_e": {"Fe1": 1.51, "Fe2": 1.9, "Fe3": 1.92, "Fe4": 1.92, "Fe5": 1.91, "Fe6": 1.92}, "mean_basin_volumes_Å3": {"Zn": 10.8, "Fe": 7.7, "Ga": 9.1, "O": 12.4}}, "structure": {"cell": {"a": 5.955, "b": 5.998, "c": 8.425, "beta": 90.21}, "sites": [["Zn", "1a", 0, 0, 0], ["Zn", "1a", 0.4977, 0, 0.2443], ["Zn", "1b", 0.5027, 0.5, 0.4988], ["Fe", "1a", 0.2481, 0, 0.6207], ["Fe", "1a", 0.7437, 0, 0.6229], ["Fe", "1b", 0.2484, 0.5, 0.1243], ["Fe", "1b", 0.7488, 0.5, 0.1239], ["Fe", "2c", 0.4961, 0.2459, 0.8681], ["Fe", "2c", 0.9999, 0.2495, 0.3734], ["Ga", "1b", 0.9927, 0.5, 0.7452], ["O", "1a", 0.2254, 0, 0.3779], ["O", "1a", 0.269, 0, 0.8673], ["O", "1a", 0.729, 0, 0.8647], ["O", "1a", 0.7693, 0, 0.3834], ["O", "1b", 0.2308, 0.5, 0.3627], ["O", "1b", 0.2541, 0.5, 0.8748], ["O", "1b", 0.7383, 0.5, 0.8786], ["O", "1b", 0.7687, 0.5, 0.3598], ["O", "2c", 0.4978, 0.2729, 0.1078], ["O", "2c", 0.5082, 0.238, 0.6347], ["O", "2c", 0.9877, 0.2476, 0.6166], ["O", "2c", 0.9986, 0.2709, 0.1321]], "relaxed_in": "r²SCAN+U (U = 2.5 eV on Fe)", "starting_structure": "a guess, made by putting other elements into another crystal's structure, and relaxing or resizing it with learned potentials"}, "ground_state": {"method": "r²SCAN+U", "program": "our DFT code", "energy_above_hull_meV_per_atom": 16, "magnetic_order": "ferrimagnetic"}, "notes_on_the_results": {"notes": ["The remaining notes are on the crystal's structure and ground state.", "The crystal's relaxation began in space group P-4m2 with 28 atoms in the primitive cell, and didn't keep that symmetry.", "Against the structure on which the magnetic orders were first compared, the lowest one's relaxation shifts atoms by up to 0.07 Å."]}, "run_times": {"this_property": ["Our DFT code, r²SCAN+U single point with Bader charges (56 atoms, 144 k-points, spin-polarised): 15 min on 16 vCPUs (AMD EPYC)."]}}